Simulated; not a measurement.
{"formula": "LaTiSi2O7", "space_group": "C2", "property": "refractive index and optical absorption", "method": {"name": "r²SCAN+U by independent particles, moved to HSE06's gap, without excitons, local fields, phonons or spin–orbit coupling", "program": "dft", "known_error": "We have no test on magnets, and in our tests on 54 other crystals with direct gaps over 1.2 eV, it missed the refractive index measured below the gap by 3% on average."}, "notes": ["In a magnet one shift for all transitions is crude, and those within an ion's own shell, which colour many such crystals, are missing. r²SCAN+U misplaces the f levels of La, so the transitions from or to them are unreliable.", "The onsets share the error of HSE06's gap. In our tests on seven magnetic oxides of Ti or V, HSE06's gap was 0.9 to 2.2 eV wider than the measured one.", "Coordinates of k are in the reciprocal axes of the conventional cell.", "The remaining notes are on the crystal's structure and ground state.", "r²SCAN+U can choose the wrong magnetic order, or give one to a crystal that really has none.", "A U can give moments to a compound with one d electron that really has none, as it does the metal SrVO₃, and VO₂, whose ions really pair."], "caution": "The crystal's structure or ground state is in some doubt; see the notes after the results.", "structure": {"cell": {"a": 6.865, "b": 8.676, "c": 4.66, "beta": 98.86}, "sites": [["La", "2a", 0, 0, 0], ["Ti", "2a", 0, 0.6053, 0], ["Si", "4c", 0.216, 0.2818, 0.422], ["O", "2b", 0, 0.2181, 0.5], ["O", "4c", 0.132, 0.7882, 0.2785], ["O", "4c", 0.1925, 0.4411, 0.2395], ["O", "4c", 0.2205, 0.6421, 0.7819]], "relaxed_in": "r²SCAN+U (U = 1.4 eV on Ti)", "starting_structure": "a calculated one from the Alexandria database"}, "values": {"refractive_index_at_long_wavelengths": 1.8, "electronic_permittivity": 3.25, "refractive_index_at_589_nm": 1.83, "refractive_index_at_589_nm_by_polarisation": {"perpendicular to the ab plane": 1.79, "along b": 1.83, "along a": 1.86}, "birefringence_at_long_wavelengths": 0.065, "birefringence_at_589_nm": 0.069, "abbe_number": 43, "onset_of_direct_absorption_at_1_per_μm_eV": 3.32, "onset_above_band_gap_eV": 0.08, "onset_of_direct_absorption_at_10_per_μm_eV": 6.02, "direct_absorption_at_589_nm_per_μm": 0, "efficiency_of_an_ideal_solar_cell_0.5_μm_thick_by_direct_absorption_percent": 1.0}, "ground_state": {"method": "r²SCAN+U", "program": "dft", "energy_above_hull_meV_per_atom": 28, "magnetic_order": "ferromagnetic", "kind_of_order_is_decided_in_this_method": false}, "notes_on_the_results": {"notes": ["Every transition is moved up by 1.12 eV, which makes the least direct gap 3.31 eV, as in HSE06. The band gap in HSE06 is 3.24 eV, and without phonons nothing is absorbed between the two.", "The transition across r²SCAN+U's least direct gap, at a point near k = (0.24, 0.51, 0.23), is forbidden or nearly so: its Kane energy 2|p|²/m is under 0.01 eV. No transition at that point up to 3.0 eV higher has a mean Kane energy of 1 eV.", "The polarisations' onsets lie close together: their spread, from where one reaches 1 per μm to where all do, is 0.02 eV.", "Up to 10 eV, the mean ε₂, smoothed by 0.1 eV, has peaks of 0.21 at 4.9 eV and 1.3 at 6.7 eV.", "The remaining notes are on the crystal's structure and ground state.", "The magnetic order is undecided, since the lowest states are too close to rank with confidence."]}, "run_times": {"this_property": ["HSE06 single point with band energies (11 atoms, 54 k-points, bands at 6 k-points, spin-polarised): 32 s on 16 vCPUs (AMD EPYC).", "r²SCAN+U single point with independent-particle optics (11 atoms, 288 k-points, 86 bands, k·p interpolation between the k-points, spin-polarised): 47 s on 16 vCPUs (AMD EPYC).", "r²SCAN+U single point with independent-particle optics (11 atoms, 288 k-points, 1 k-point for the optics, 33 empty bands, spin-polarised): 36 s on 16 vCPUs (AMD EPYC).", "Together these used 31 vCPU-minutes."]}}